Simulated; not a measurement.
{"formula": "CmOAt", "space_group": "P4/nmm", "property": "relaxed structure and formation energy", "method": {"name": "r²SCAN+rVV10", "program": "dft", "known_error": "On compounds of Pa to Cm in our tests, with or without rVV10, it missed over 50 measured formation enthalpies by 0.07 to 0.08 eV per atom and 147 volumes by 2.2% on average."}, "notes": ["DFT took every step of the relaxation. No distortion of lower symmetry was looked for, except any that an order of spins or orbitals brings, so the crystal may be unstable against one.", "The values with spin–orbit coupling rest on a further run, with no atom moved and the spins started along c. All the others leave it out. With Pa to Cm we haven't tested the coupling's effect on the formation energy against measurement, and it can differ much between functionals and between programs.", "The hull is built from a list of measured and predicted phases of these elements, in the same method. Most of those were relaxed by a learned potential and then loosely by DFT, which in a few left the potential's cell as it was.", "The density takes Cm's mass number as 247.", "Our list of phases has no other structure of this formula, so none was compared.", "Nearly all the compounds of At and Cm from which the hull is built are copies of like elements' compounds, so a missing competing phase is likelier than usual.", "Spin–orbit coupling, left out unless a result names it, is strong in At. In our r²SCAN tests it raised four astatides' formation energies by 0.2 eV per At atom, lowered KAtF₄'s by as much, and narrowed the astatides' gaps by up to 0.9 eV.", "The gap in r²SCAN+rVV10 is typically 20 to 30% too narrow, by our tests.", "With spin–orbit coupling a gap in r²SCAN+rVV10 is usually too narrow, so it needn't be nearer the real one than the gap without.", "r²SCAN+rVV10 can choose the wrong magnetic order, or give one to a crystal that really has none."], "values": {"formation_energy_eV_per_atom": -2.741, "energy_above_hull_meV_per_atom": 0, "band_gap_eV": 2.99, "gap_is_direct": false, "least_direct_gap_eV": 3.08, "density_g_per_cm3": 10.11, "volume_Å3_per_atom": 25.91, "magnetic_order": "antiferromagnetic", "kind_of_order_is_decided_in_this_method": true, "net_moment_μB_per_formula_unit": 0.0, "formation_energy_with_spin_orbit_eV_per_atom": -2.648, "band_gap_with_spin_orbit_eV": 2.2, "dimensions_of_bonding": 2, "is_polar": false, "nearest_neighbours_Å": {"Cm–O": 2.33, "Cm–At": 3.47}, "neighbours": {"Cm": "4 O at 2.33 Å and 4 At at 3.47 Å [CmO₄At₄ square antiprism]", "O": "4 Cm at 2.33 Å", "At": "4 Cm at 3.47 Å"}, "shortest_distances_of_other_pairs_Å": {"Cm–Cm": 3.67}, "lowest_mixture_of_other_formulas": [{"formula": "Cm2O3", "space_group": "P-3m1", "share_of_atoms": 0.556, "formation_energy_eV_per_atom": -3.552, "structure_is_by_analogy": true}, {"formula": "CmAt3", "space_group": "Cmcm", "share_of_atoms": 0.444, "formation_energy_eV_per_atom": -1.251, "structure_is_by_analogy": true}], "energy_above_that_mixture_meV_per_atom": -212}, "structure": {"origin_choice": 2, "cell": {"a": 4.045, "c": 9.5}, "sites": [["Cm", "2c", 0.25, 0.25, 0.1208], ["O", "2a", 0.75, 0.25, 0], ["At", "2c", 0.25, 0.25, 0.6717]], "relaxed_in": "r²SCAN+rVV10", "before_relaxation": {"source": "a guess, made by putting other elements into another crystal's structure, with its cell estimated from like compounds, by learned potentials and a fit to DFT's volumes", "space_group": "P4/nmm", "origin_choice": 2, "cell": {"a": 4.015, "c": 9.642}, "sites": [["Cm", "2c", 0.25, 0.25, 0.1177], ["O", "2a", 0.75, 0.25, 0], ["At", "2c", 0.25, 0.25, 0.683]]}}, "notes_on_the_results": {"notes": ["Through its 4 O, Cm shares edges with 4 Cm, and corners with 4 Cm (Cm–O–Cm 121°). That count leaves out At.", "The strongest bonds, judged by their lengths, form layers, and the shortest contact between those is At–At at 4.34 Å.", "The formation energy is relative to antiferromagnetic distorted double hcp Cm, O₂ molecules and solid At₂ (a calculated form, as the solid has never been made).", "The relaxed crystal is itself among the listed phases, one built by analogy with a form of SmOI.", "Astatine and curium have no stable isotopes, so this crystal is radioactive.", "The band gap is indirect, from R to Γ. The least direct gap lies at R."]}, "run_times": {"relaxation_and_ground_state": ["r²SCAN+rVV10 single point, 10 runs (spin-polarised): from 8 s (6 atoms, 64 k-points, light settings) to 69 s (24 atoms, 16 k-points, light settings) on 4 vCPUs, summing to 4.5 min.", "r²SCAN+rVV10 relaxation, 2 runs (6 atoms, 64 k-points, spin-polarised): 4.6 min (12 steps) and 7.4 min (16 steps) on 4 vCPUs (Intel Xeon).", "r²SCAN+rVV10 relaxation, 2 runs (6 atoms, 256 k-points, spin-polarised): 14 s (3 steps) and 26 s (2 steps) on 16 vCPUs.", "r²SCAN+rVV10 single point with band energies (6 atoms, 256 k-points, bands at 59 k-points, spin-polarised): 24 s on 16 vCPUs (Intel Xeon).", "r²SCAN+rVV10 single point with band energies, 2 runs (6 atoms, spin-polarised): 55 s (75 k-points, bands at 11 k-points) and 82 s (256 k-points, bands at 24 k-points) on 4 vCPUs (Intel Xeon).", "r²SCAN+rVV10+SOC single point with band energies (6 atoms, 75 k-points, bands at 11 k-points): 4.3 min on 4 vCPUs (Intel Xeon).", "r²SCAN+rVV10+SOC single point with band energies (6 atoms, 75 k-points, with a search for the band edges over many further k-points): 77 s on 16 vCPUs (AMD EPYC).", "Together these used 2.2 vCPU-hours."]}}